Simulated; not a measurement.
{"formula": "EuO", "space_group": "Fm-3m", "property": "the band gap in LAK, TASK, mTASK or HLE17, semilocal stand-ins for a hybrid", "method": {"name": "a meta-GGA made for gaps, starting from the crystal as relaxed in r²SCAN", "program": "VASP 6.6.1", "settings": {"functional": "TASK"}, "run_in": "TASK", "in_general": "Each meta-GGA is self-consistent on the ground state's structure and magnetic order, without spin–orbit coupling. In our tests against measured gaps, mean errors for s–p semiconductors and wide-gap insulators were: TASK +0.1 and −0.5 eV, mTASK +0.4 and +0.5, LAK −0.2 and −2.4, HLE17 −0.3 and −1.7, and r²SCAN −0.6 and −2.5. All were low for oxides with empty d shells, and TASK averaged −0.7 in oxides and fluorides. VASP gives the levels, and our own scripts find the band edges. Any check in GPAW calls Libxc through a wrapper of our own for LAK and HLE17, and makes some of its PAW files afresh.", "caveats": ["In an insulator, potentials of this kind put the f levels of Eu too near the Fermi level. So a real gap that involves them usually comes out too small, and is often missing where the shell holds electrons.", "The ground state's runs didn't search the filling of the open d or f shell, so a state of lower energy, perhaps with a gap, may have been missed."]}, "notes": ["In an insulator, potentials of this kind put the f levels of Eu too near the Fermi level. So a real gap that involves them usually comes out too small, and is often missing where the shell holds electrons."], "values": {"band_gap_in_TASK_in_eV": 0, "excess_of_the_least_direct_gap_over_the_band_gap_in_TASK_in_eV": null}, "structure": {"cell": {"a": 5.047}, "sites": [["Eu", "4a", 0, 0, 0], ["O", "4b", 0.5, 0.5, 0.5]], "relaxed_in": "r²SCAN", "starting_structure": "a measured one from the Crystallography Open Database"}, "notes_on_the_results": {"notes": ["Band gap in TASK, by VASP, on the structure and in the magnetic order that r²SCAN gave: none, as the valence and conduction bands overlap, by at least 0.12 eV. It is a half-metal, with a gap of 5.23 eV in the minority spin. It keeps the ground state's symmetry and order of moments, so a gapped state with the orbitals or the charges ordered otherwise would be missed.", "Band gap in r²SCAN itself, by our DFT code in the ground state: none, as the valence and conduction bands overlap, by at least 0.29 eV.", "Moments within atomic spheres in TASK: Eu 6.72 μB (r²SCAN has 6.65), O 0.15 μB (r²SCAN has 0.09)."]}, "run_times": {"this_calculation": ["VASP, TASK ground state and band-edge search, including its r²SCAN start (2 atoms, 9×9×9 k-mesh, spin-polarised): 2.4 min on 16 vCPUs (AMD EPYC)."]}}